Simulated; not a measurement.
{"formula": "NbV5Mn6", "space_group": "Cmmm", "property": "orbital make-up of the electronic states", "method": {"name": "r²SCAN, with Löwdin's projections of the states", "program": "our DFT code", "known_error": "In our tests on 61 crystals, our DFT code and VASP agreed within 0.05 eV on a centre and 1 point on a share nine times in ten, but another choice of orbitals often changes a share by 10 to 60% of itself, and typically moves a centre by 0.1 eV, or by 0.3 for an early metal's d and 0.7 for a metal's p."}, "notes": ["Our DFT code projects the states on free atoms' orbitals, made orthogonal by Löwdin's method, and our own script averages over energy, so counts and shares are approximate.", "A shell's centre is the mean energy of the middle 80% of its filled states, over all its element's atoms, and its marks are the means around their 10% and 90% points. Its count includes its share of the bonds, so a formally empty shell has one too.", "Energies are from the Fermi level, and states are counted down to −12 eV, or −17 for Nb 4d and V 3d. A shell may have gaps between its marks, so its centre is a mean and needn't be a level. Weight in a distant band can pull a mark far out, and the centre too.", "Densities of states are of both spins, and are converged to about 5%, except beside narrow peaks and in dips. Those at the Fermi level are averaged over about 0.1 eV, so beside a steep edge they take in its tail.", "The rest of the states lies in shells that aren't named, such as most elements' outer s, or in no orbital, as between the atoms. Most metals' empty p shells aren't projected on, so their neighbours' counts and shares take in part of that weight.", "The remaining notes are on the crystal's structure and ground state.", "r²SCAN can give a metal moments that are too large, or that the real one lacks, and can choose the wrong order.", "r²SCAN's large moments on V made several metals' volumes over 5% too large in our tests."], "structure": {"cell": {"a": 4.253, "b": 12.768, "c": 6.018}, "sites": [["Nb", "2a", 0, 0, 0], ["V", "2d", 0, 0, 0.5], ["V", "4i", 0, 0.3316, 0], ["V", "4j", 0, 0.3334, 0.5], ["Mn", "4l", 0, 0.5, 0.2551], ["Mn", "8n", 0, 0.1687, 0.2535]], "relaxed_in": "r²SCAN", "starting_structure": "a calculated one from the Alexandria database"}, "values": {"filled_shells": {"Nb 4d": {"electrons_per_atom": 4.5, "centre_eV": -2.57, "lower_mark_eV": -4.2, "upper_mark_eV": -0.6}, "V 3d": {"electrons_per_atom": 3.9, "centre_eV": -1.95, "lower_mark_eV": -3.7, "upper_mark_eV": -0.6}, "Mn 3d": {"electrons_per_atom": 5.8, "centre_eV": -2.44, "lower_mark_eV": -3.7, "upper_mark_eV": -1.0}}, "states_at_the_fermi_level_per_eV_per_atom": 0.61, "mean_states_per_eV_per_atom_in_ranges_from_the_fermi_level": {"−1.5 to 0 eV": 1.0, "−0.3 to 0 eV": 0.54, "0 to 0.3 eV": 0.61, "0 to 1.5 eV": 0.82}, "shares_at_the_fermi_level_percent": {"V 3d": 36, "Mn 3d": 34, "Nb 4d": 9, "the rest": 20}, "states_at_the_fermi_level_per_eV_per_atom_of_its_element": {"Nb 4d": 0.65, "V 3d": 0.53, "Mn 3d": 0.42}}, "ground_state": {"method": "r²SCAN", "program": "our DFT code", "energy_above_hull_meV_per_atom": 35, "magnetic_order": "ferrimagnetic"}, "notes_on_the_results": {"notes": ["Within 1.5 eV of the Fermi level the density of states, per eV and atom and averaged over about 0.1 eV, is highest (1.86) at the upper end of that range. Within 1.5 eV of the Fermi level it is lowest (0.45) at +0.50 eV."]}, "run_times": {"this_property": ["Our DFT code, r²SCAN single point with density of states (12 atoms, 486 k-points, 2,816-point k-mesh for the density of states, spin-polarised): 99 s on 16 vCPUs (AMD EPYC)."]}}